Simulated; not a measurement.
{"formula": "YSbSe3", "space_group": "P2_1/m", "property": "point defect", "of": {"defect": "Se vacancy", "site": ["Se", "2e", 0.4211, 0.25, 0.3424]}, "method": {"name": "r²SCAN+rVV10 supercell at one k-point, searched from several starting structures in PBEsol, corrected for its size, and set against HSE06's band edges", "program": "VASP 6.6.1, with our DFT code for the band edges and the permittivity, and pydefect 0.10.1 for the correction", "known_error": "Seven anion vacancies' levels were 0.6 eV from measured ones on average; formation energies were 0.5 eV off for Schottky and Frenkel pairs, nearly all in halides, and a like calculation of neutral oxygen vacancies was 0.8 eV off."}, "notes": ["Charges from +2 to −2 were calculated, in a supercell of 50 atoms whose images lie 10.9 Å apart. There, at one mean-value k-point, away from Γ, VASP relaxed 15 defect structures with PBEsol, and then, with r²SCAN+rVV10, the best at each charge that the defect held. A relaxation stops, often at its first step in the second functional, once it is predicted to gain under 4 meV more in the first or 8 meV in the second, and that gain is counted. One that runs out of steps may have up to 50 meV left. The size correction (after Kumagai and Oba) uses a static permittivity of 8 to 28 by axis. Of three sites it is on the one that is lowest at a charge of +2, by 0.47 and 0.74 eV in PBEsol. Its other charges were started only there, and on another site its levels may differ.", "The remaining notes are on the crystal's structure and ground state.", "Without spin–orbit coupling, a narrow gap in r²SCAN+rVV10 of a compound of Sb, Te, Hg or Tl can be too wide as well as too narrow."], "caution": "Some of these results are doubtful; see the notes after them.", "structure": {"cell": {"a": 7.237, "b": 4.044, "c": 9.69, "beta": 90.37}, "sites": [["Y", "2e", 0.0745, 0.25, 0.1839], ["Sb", "2e", 0.4128, 0.25, 0.7979], ["Se", "2e", 0.1, 0.25, 0.6569], ["Se", "2e", 0.4211, 0.25, 0.3424], ["Se", "2e", 0.7718, 0.25, 0.9921]], "relaxed_in": "r²SCAN+rVV10", "starting_structure": "a calculated one from the Alexandria database"}, "values": {"host_band_gap_eV": 1.33, "stable_charges": [2, 1, 0, -1], "further_charges_may_be_stable": true, "transition_levels": [{"charges": "+2/+1", "above_valence_band_eV": 0.53, "below_conduction_band_eV": 0.81}, {"charges": "+1/0", "above_valence_band_eV": 0.53, "below_conduction_band_eV": 0.8}, {"charges": "0/-1", "above_valence_band_eV": 1.03, "below_conduction_band_eV": 0.3}], "formation_energy_with_fermi_level_at_valence_band_top_eV": {"+2": 0.88, "+1": 1.4, "0": 1.93, "-1": 2.96, "-2": 4.59}, "formation_energy_with_fermi_level_in_mid_gap_eV": 1.93, "growth_for_these_energies": {"favours_the_defect": "most", "chemical_potentials_from_elements_at_0_K_eV": {"Se": -0.48}, "in_equilibrium_with": ["the phases into which the crystal would decompose, in its place", "elemental Sb", "solid Sb₂Se₃ from the Materials Project"]}, "opposite_growth": {"chemical_potentials_from_elements_at_0_K_eV": {"Se": -0.23}, "in_equilibrium_with": ["the phases into which the crystal would decompose, in its place", "solid Y₂Se₃ from the Materials Project", "solid Y₈Se₁₅ (structure by analogy)"], "adds_to_formation_energy_eV": 0.25}, "unpaired_electrons": {"+2": 0, "+1": 1, "0": 0, "-1": 1}, "capture_of_a_carrier": {"charge_before": 1, "captures": "electron", "zero_phonon_line_eV": 0.8, "relaxation_energy_eV": 0.43, "mean_phonon_energy_meV": 12, "huang_rhys_factor": 36.0, "classical_barrier_to_nonradiative_capture_eV": 0.08, "emission_peak_if_radiative_eV": 0.38, "emission_width_at_300_K_eV": 0.35}}, "ground_state": {"method": "r²SCAN+rVV10", "program": "our DFT code", "energy_above_hull_meV_per_atom": 30, "magnetic_order": "none"}, "notes_on_the_results": {"notes": ["Aligned by the mean electrostatic potential, HSE06's valence-band top lies 0.14 eV below r²SCAN+rVV10's, and its conduction-band bottom 0.16 eV above r²SCAN+rVV10's, whose gap is 1.03 eV with the supercell's settings. These values leave out spin–orbit coupling, which narrows the ground state's gap by 0.05 eV. Unless it is said below, a deep level stays put while those edges move, so its depth changes by that edge's shift.", "At a charge of +2, its 2 nearest Sb (at first 2.72 Å away) move about 0.3 Å outwards, and its nearest Y (at first 2.93 Å away) moves about 0.2 Å outwards. At a charge of +1, with one unpaired electron and 53% of the atoms' spin on one Sb, its 2 nearest Sb (at first 2.72 Å away) move by up to 0.2 Å outwards and 0.1 Å inwards, and its nearest Y (at first 2.93 Å away) moves about 0.15 Å outwards. At a charge of 0, its 2 nearest Sb (at first 2.72 Å away) move about 0.2 Å inwards, and its nearest Y (at first 2.93 Å away) moves about 0.15 Å outwards. At a charge of −1, with one unpaired electron and 54% of the atoms' spin on two Sb, its 2 nearest Sb (at first 2.72 Å away) move about 0.25 Å inwards, and its nearest Y (at first 2.93 Å away) moves by under 0.05 Å on average.", "These energies put the crystal 30 meV per atom above its competing phases of other formulas, so it is taken as level with them, which narrows the chemical potentials' range or fixes them.", "At a charge of +1 the defect can capture an electron from the conduction-band bottom, which frees 0.80 eV. The atoms then move, by 6.4 amu^½ Å in mass-weighted distance, and give 0.43 eV to phonons, so the emission peaks at 0.38 eV. Of that relaxation, 0.08 eV is the correction for the cell's size, mostly for the ions' polarisation beyond it. The motion and its forces are only those within the cell. By the forces that set off that motion, the phonons' mean energy is 12 meV, and so the Huang–Rhys factor is 36. That makes the band 0.17 eV wide at half its height in the cold, and 0.35 eV at 300 K. The two states' parabolas cross 0.08 eV up, which is the classical barrier to capture without light. Any error in HSE06's gap passes into these energies. Stiff modes rule the phonons' mean energy, so the Huang–Rhys factor is a lower bound. In our tests in GaN, this method's emission peaks were 0.15 to 0.9 eV too low.", "With the Fermi level at the conduction-band bottom, Sb on Se's site and a distant vacancy of Sb together cost 1.8 eV less, so there this vacancy may turn into such a pair.", "At a charge of −2, where it isn't stable, the last carriers may be the band's own, which only so small a cell holds near the defect. The charge +1 is stable by only 0.01 eV, which is within this method's error, so it may not be stable at all."]}, "run_times": {"this_property": ["Our DFT code, r²SCAN single point, 2 runs (10 atoms): 13 s (36 k-points) and 20 s (140 k-points) on 4 vCPUs (AMD EPYC).", "Our DFT code, r²SCAN single point with band energies (10 atoms, 36 k-points, bands at 86 k-points): 12 s on 16 vCPUs (AMD EPYC).", "Our DFT code, r²SCAN single point with band energies, 2 runs (10 atoms, 36 k-points): 12 s (bands at 22 k-points) and 22 s (bands at 29 k-points) on 4 vCPUs (AMD EPYC).", "Our DFT code, HSE06 single point with band energies (10 atoms, 72 k-points, bands at 3 k-points): 4.0 min on 16 vCPUs (Intel Xeon).", "Our DFT code, r²SCAN single point with band energies (10 atoms, 72 k-points, bands at 4 k-points): 11 s on 4 vCPUs (Intel Xeon 6975P-C).", "Our DFT code, r²SCAN DFPT Γ-point phonons, permittivity and Born charges with their ground state (10 atoms, 96 k-points, further k-points of its own for the field's response): 68 s on 16 vCPUs (AMD EPYC).", "pydefect, finite-size charge corrections, 17 runs: 2 to 3 s each on 4 vCPUs (AMD EPYC), summing to 42 s.", "Its runs, timed or not, include those on the perfect crystal, and any on an element, but not those behind its hull of competing phases."]}}